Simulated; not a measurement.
{"formula": "AgCm3SnS7", "space_group": "P6_3", "property": "Mössbauer parameters", "of": {"nucleus": "119Sn"}, "method": {"name": "r²SCAN", "program": "dft", "known_error": "In our tests its isomer shifts missed 27 measured ones by 0.12 mm/s on average, and its splittings were typically a quarter off, and too large for tin(II)."}, "notes": ["The parameters are for atoms at rest. Velocities are for the γ ray of 23.87 keV. The splitting has the sign of eQVzz, for the excited level's tabulated quadrupole moment Q of −132 mb (Stone, IAEA, INDC(NDS)-0833, 2021).", "The hyperfine field rests on the calculated magnetic order, leaves out its orbital and dipolar parts, and isn't given as a value. At Sb in Pd₂MnSb it was 15% too large (Phys. Rev. C 13, OSTI 7362589).", "The isomer shift is against CaSnO₃ or SnO₂, from the density at the nucleus by a straight line that is fitted to the measured shifts of 27 sites. How well it ranks similar crystals hasn't been tested.", "Spin–orbit coupling is left out, which can move the gradients at and beside Cm and Sn. In our tests it moved some heavy elements' by next to nothing, and Bi's in Bi₂Se₃ by over half.", "The gradients are those of the magnetic state, whose order, uneven filling of the orbitals or slight distortion can give a site a gradient or an asymmetry that the structure's symmetry forbids.", "The remaining notes are on the crystal's structure and ground state.", "Nearly all the compounds of Cm from which the hull is built are copies of like elements' compounds, so a missing competing phase is likelier than usual.", "The gap in r²SCAN is typically 20 to 30% too narrow, by our tests.", "r²SCAN can choose the wrong magnetic order, or give one to a crystal that really has none."], "caution": "The crystal's structure or ground state is in some doubt; see the notes after the results.", "values": {"sites": {"Sn": {"isomer_shift_mm_per_s": 1.37, "quadrupole_splitting_mm_per_s": 0.27, "Vzz_1e21_V_per_m2": -3.31, "asymmetry": 0.0, "Vzz_axis": "along c (towards a neighbouring S)", "contact_hyperfine_field_T": null}}}, "structure": {"cell": {"a": 10.022, "c": 6.219}, "sites": [["Ag", "2a", 0, 0, 0], ["Cm", "6c", 0.1473, 0.3618, 0.1796], ["Sn", "2b", "1/3", "2/3", 0.7472], ["S", "2b", "1/3", "2/3", 0.3645], ["S", "6c", 0.0873, 0.5667, 0.923], ["S", "6c", 0.1176, 0.2727, 0.61]], "relaxed_in": "r²SCAN", "starting_structure": "a guess, made by putting other elements into another crystal's structure, with its cell estimated from like compounds, by learned potentials and a fit to DFT's volumes"}, "ground_state": {"method": "r²SCAN", "program": "dft", "energy_above_hull_meV_per_atom": 6, "magnetic_order": "ferrimagnetic", "kind_of_order_is_decided_in_this_method": false}, "notes_on_the_results": {"notes": ["At Sn the calculation gives a contact hyperfine field of +3.9 T, counted as positive along the crystal's net spin moment.", "By Löwdin's projections, Sn's valence shell holds 1.16 s and 1.96 p electrons, of which the p orbital along the axis of Vzz holds 0.67 electrons, and the two across it 0.65 each on average. These counts move charge from anions to cations, so they compare only between sites with like neighbours, and to about 0.03 electron. In our tests an imbalance of under 0.2 electron followed the gradient poorly. In a few test crystals an s electron was worth about +3.6 mm/s of shift, and a p electron −0.4.", "The remaining notes are on the crystal's structure and ground state.", "The crystal's relaxation moved far from the starting structure.", "The magnetic order is undecided, since the lowest states are too close to rank with confidence.", "The gap depends on the order: in r²SCAN and on the same k-points, another state, with opposed spins and no net moment, has a gap that is 0.06 eV wider."]}, "run_times": {"this_property": ["r²SCAN single point with electric field gradients (24 atoms, 96 k-points, spin-polarised): 86 s on 16 vCPUs (AMD EPYC).", "r²SCAN single point (24 atoms, 96 k-points, spin-polarised): 6.3 min on 16 vCPUs (Intel Xeon).", "Together these used 2.1 vCPU-hours."]}}